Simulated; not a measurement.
{"formula": "PbMnO3", "space_group": "Pm-3m", "property": "relaxed structure and formation energy", "method": {"name": "r²SCAN+U (U = 1.7 eV on Mn)", "program": "dft", "known_error": "On oxides and halides with a U in our tests, it missed measured formation enthalpies by 0.03 eV per atom and volumes by 1% on average. Its competing phases and elements may have used any of our builds. Put on one zero, their energies agreed within 0.13 meV per atom in nine of ten, but about one magnetic run in fifty ended in another state."}, "notes": ["A learned potential took the relaxation's first steps, and DFT finished it. No distortion of lower symmetry was looked for, except any that an order of spins or orbitals brings, so the crystal may be unstable against one.", "The values with spin–orbit coupling rest on a further run, with no atom moved and the spins started along c. All the others leave it out. In our tests on four compounds of Pb, formation energies lay 0.12 eV per atom below measured enthalpies on average without the coupling, and 0.03 below with it.", "The hull is built from a list of measured and predicted phases of these elements, in the same method. Most of those were relaxed by a learned potential and then loosely by DFT, which in a few left the potential's cell as it was.", "The energies of the metals with a U, and of O₂, F₂ and Cl₂, each have a shift that is fitted to measured formation enthalpies.", "The states at the Fermi level are averaged over about 0.1 eV.", "The formation energy is relative to fcc Pb, Mn's fitted energy and O₂'s fitted energy.", "The relaxed crystal is itself among the listed phases, one from the Materials Project.", "r²SCAN+U can choose the wrong magnetic order, or give one to a crystal that really has none."], "caution": "Some of these results are doubtful; see the notes after them.", "structure": {"cell": {"a": 3.852}, "sites": [["Pb", "1a", 0, 0, 0], ["Mn", "1b", 0.5, 0.5, 0.5], ["O", "3c", 0, 0.5, 0.5]], "relaxed_in": "r²SCAN+U (U = 1.7 eV on Mn)", "before_relaxation": {"source": "a calculated one from the Open Quantum Materials Database", "space_group": "Pm-3m", "cell": {"a": 3.877}, "sites": [["Pb", "1a", 0, 0, 0], ["Mn", "1b", 0.5, 0.5, 0.5], ["O", "3c", 0, 0.5, 0.5]]}}, "values": {"formation_energy_eV_per_atom": -1.553, "energy_above_hull_meV_per_atom": 146, "band_gap_eV": 0.0, "states_at_fermi_level_per_eV_per_atom": 0.33, "unenhanced_sommerfeld_coefficient_mJ_per_K2_per_mol_of_atoms": 0.79, "density_g_per_cm3": 9.01, "volume_Å3_per_atom": 11.43, "magnetic_order": "ferromagnetic", "kind_of_order_is_decided_in_this_method": true, "net_moment_μB_per_formula_unit": 3.01, "formation_energy_with_spin_orbit_eV_per_atom": -1.485, "band_gap_with_spin_orbit_eV": 0.0, "states_at_fermi_level_with_spin_orbit_per_eV_per_atom": 0.34, "dimensions_of_bonding": 3, "is_polar": false, "nearest_neighbours_Å": {"Mn–O": 1.93, "Pb–O": 2.72}, "neighbours": {"Pb": "12 O at 2.72 Å [PbO₁₂ cuboctahedron]", "Mn": "6 O at 1.93 Å [MnO₆ octahedron]", "O": "2 Mn at 1.93 Å (180° apart) and 4 Pb at 2.72 Å"}, "shortest_distances_of_other_pairs_Å": {"Pb–Mn": 3.34, "Pb–Pb": 3.85, "Mn–Mn": 3.85}, "lowest_mixture_of_other_formulas": [{"formula": "Pb2Mn3O8", "space_group": "C2/m", "share_of_atoms": 0.65, "formation_energy_eV_per_atom": -1.731, "structure_is_from": "our own calculations"}, {"formula": "Pb2MnO4", "space_group": "P-42_1c", "share_of_atoms": 0.35, "formation_energy_eV_per_atom": -1.588, "structure_is_from": "the Materials Project"}], "energy_above_that_mixture_meV_per_atom": 128}, "notes_on_the_results": {"notes": ["Through its 12 O, Pb shares faces with 6 Pb and 8 Mn, and corners with 12 Pb. Through its 6 O, Mn shares faces with 8 Pb, and corners with 6 Mn (Mn–O–Mn 180°).", "The crystal lies 146 meV per atom above another structure of this formula, one from Alexandria in space group R-3. That structure has a formation energy of −1.699 eV per atom and 15.6 Å³ per atom, and is listed with 10 atoms in its primitive cell. On its own mesh of k-points, that structure's gap is 1.9 eV in r²SCAN+U (a full calculation may find another magnetic order, and a gap that differs by about 1 eV).", "Occupations of the d shells' natural orbitals, out of 1 for each spin, with U = 1.7 eV on Mn: Mn, majority 0.99 × 3, 0.56 × 2 and minority 0.26 × 2, 0.12 × 3.", "The electrons with a U may settle in several states, and this is the lowest that a search found in this cell.", "The crystal comes out as a metal with its U, which suits insulators: a U favours moments, and an order of charges or orbitals that would open a gap can be missed."]}, "run_times": {"relaxation_and_ground_state": ["r²SCAN+U single point, 19 runs: from 4 s (5 atoms, 5×5×5 k-mesh, spin-polarised, light settings) to 11 s (10 atoms, 250 k-points, spin-polarised, light settings) on 4 vCPUs, summing to 2.0 min.", "r²SCAN+U single point (20 atoms, 256 k-points, spin-polarised, light settings): 13 s on 16 vCPUs (AMD EPYC).", "r²SCAN+U search for the lowest filling of the orbitals, 2 runs (5 atoms, 54 k-points, spin-polarised, light settings): 3 s each on 4 vCPUs (Intel Xeon).", "r²SCAN+U relaxation, 2 runs (5 atoms, spin-polarised, 5 steps): 12 s (686 k-points) and 16 s (1,458 k-points) on 4 vCPUs.", "r²SCAN+U relaxation, 5 runs (spin-polarised): from 8 s (5 atoms, 2,048 k-points, 5 steps) to 31 s (20 atoms, 512 k-points, 5 steps) on 16 vCPUs (AMD EPYC), summing to 80 s.", "r²SCAN+U single point with band energies, 2 runs (5 atoms, 2,048 k-points, spin-polarised): 6 s (bands at 4 k-points) and 10 s (bands at 140 k-points) on 4 vCPUs (AMD EPYC).", "r²SCAN+U single point with density of states (5 atoms, 500 k-points, 4,000-point k-mesh for the density of states, spin-polarised): 8 s on 4 vCPUs (AMD EPYC).", "r²SCAN+U+SOC single point with density of states (5 atoms, 500 k-points, 4,000-point k-mesh for the density of states): 11 s on 16 vCPUs (AMD EPYC).", "Together these used 40 vCPU-minutes."]}}